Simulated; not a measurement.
{"formula": "Np(OH)2Cl", "space_group": "P2_1/m", "property": "altermagnetism and spin splitting", "method": {"name": "r²SCAN+U (U = 1 eV on Np)", "program": "dft", "known_error": "Its classing of a given order agreed with a second analysis for all 137 antiferromagnets in our tests, so it is as sure as the calculated order and structure."}, "notes": ["The values leave out spin–orbit coupling.", "The remaining notes are on the crystal's structure and ground state.", "The moments on neptunium are the spins alone, without the orbital moment, which opposes the spin and is usually as large or larger. The real moments on neptunium, and their order, may be quite different, or they may vanish.", "With spin–orbit coupling a gap in r²SCAN+U is usually too narrow, so it needn't be nearer the real one than the gap without.", "r²SCAN+U can choose the wrong magnetic order, or give one to a crystal that really has none."], "values": {"is_altermagnet": false, "largest_spin_moment_within_a_sphere_μB": 3.5}, "structure": {"cell": {"a": 6.287, "b": 3.94, "c": 6.876, "beta": 114.4}, "sites": [["Np", "2e", 0.1844, 0.25, 0.3659], ["O", "2e", 0.0817, 0.25, 0.6687], ["O", "2e", 0.6021, 0.25, 0.4228], ["H", "2e", 0.2071, 0.25, 0.8102], ["H", "2e", 0.6056, 0.25, 0.2837], ["Cl", "2e", 0.7459, 0.25, 0.9397]], "relaxed_in": "r²SCAN+U (U = 1 eV on Np)", "starting_structure": "a calculated one from the Open Quantum Materials Database"}, "ground_state": {"method": "r²SCAN+U", "program": "dft", "energy_above_hull_meV_per_atom": 0, "magnetic_order": "antiferromagnetic"}, "notes_on_the_results": {"notes": ["In the calculated order, spins are opposed in all of the Np–Np pairs at 3.94 Å and in half at 4.02 Å. The real crystal's pattern can be another.", "It isn't an altermagnet, since a translation takes one spin's atoms to the other's, which makes the two spins' bands the same at every k-point. None of the orders that were searched is one."]}}